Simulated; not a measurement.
{"formula": "C8H8BrNOTe", "space_group": "C2/c", "property": "relaxed structure and formation energy", "method": {"name": "r²SCAN+rVV10", "program": "dft", "known_error": "On molecular and organic crystals with hydrogen in our tests, none with a Hubbard U, it put 14 formation energies 0.1 eV per atom below their measured enthalpies, and made volumes 5% too small, on average. Its competing phases and elements may have used any of our builds. Put on one zero, their energies agreed within 0.13 meV per atom in nine of ten, but about one magnetic run in fifty ended in another state."}, "notes": ["The values with spin–orbit coupling rest on a further run, with no atom moved. All the others leave it out.", "The hull is built from a list of measured and predicted phases of these elements, in the same method. Most of those were relaxed by a learned potential and then loosely by DFT, which in a few left the potential's cell as it was.", "The formation energy leaves out zero-point energy, which matters with so much hydrogen.", "The cohesive energy is relative to free atoms, and not to free molecules.", "An organic compound can lie far above the hull and still keep, since its bonds change only over high barriers.", "The groups are judged by their atoms' distances, and leave out bonds to metals.", "A label such as C1 counts that element's sites, in the structure's order.", "Our list of phases has no other structure of this formula, so none was compared."], "caution": "Some of these results are doubtful; see the notes after them.", "structure": {"cell": {"a": 11.2, "b": 12.729, "c": 14.11, "beta": 112.56}, "sites": [["C", "8f", 0.068, 0.1519, 0.3969], ["C", "8f", 0.0707, 0.0442, 0.893], ["C", "8f", 0.1133, 0.2484, 0.3794], ["C", "8f", 0.1137, 0.0599, 0.3692], ["C", "8f", 0.1544, 0.3352, 0.7488], ["C", "8f", 0.2035, 0.0647, 0.321], ["C", "8f", 0.2067, 0.2522, 0.3334], ["C", "8f", 0.2488, 0.3417, 0.6981], ["H", "8f", 0.0281, 0.0413, 0.6101], ["H", "8f", -0.0025, 0.148, 0.4321], ["H", "8f", 0.0784, 0.1054, 0.8415], ["H", "8f", 0.1189, 0.413, 0.7564], ["H", "8f", 0.0731, 0.285, 0.7049], ["H", "8f", 0.134, 0.0682, 0.9707], ["H", "8f", 0.1998, 0.3004, 0.8254], ["H", "8f", 0.2354, -0.0085, 0.299], ["O", "8f", 0.2116, 0.425, 0.3508], ["N", "8f", 0.2438, 0.1557, 0.6801], ["Te", "8f", 0.0654, 0.3958, 0.4132], ["Br", "8f", 0.1069, 0.3205, 0.0143]], "relaxed_in": "r²SCAN+rVV10", "before_relaxation": {"source": "a measured one from the Crystallography Open Database", "space_group": "C2/c", "cell": {"a": 11.291, "b": 12.788, "c": 14.332, "beta": 112.62}, "sites": [["C", "8f", 0.0697, 0.1535, 0.3979], ["C", "8f", 0.073, 0.0413, 0.8937], ["C", "8f", 0.1125, 0.251, 0.3806], ["C", "8f", 0.1155, 0.0628, 0.3697], ["C", "8f", 0.1569, 0.3294, 0.7496], ["C", "8f", 0.2039, 0.069, 0.3217], ["C", "8f", 0.2044, 0.2553, 0.333], ["C", "8f", 0.2499, 0.3388, 0.6974], ["H", "8f", 0.0083, 0.033, 0.5973], ["H", "8f", 0.0093, 0.149, 0.4291], ["H", "8f", 0.061, 0.09, 0.838], ["H", "8f", 0.0962, 0.3879, 0.7293], ["H", "8f", 0.1098, 0.2633, 0.7302], ["H", "8f", 0.1383, 0.0688, 0.956], ["H", "8f", 0.2042, 0.3309, 0.823], ["H", "8f", 0.2323, 0.0059, 0.3021], ["O", "8f", 0.2067, 0.4285, 0.3502], ["N", "8f", 0.2464, 0.1526, 0.6805], ["Te", "8f", 0.0649, 0.3961, 0.4138], ["Br", "8f", 0.1003, 0.3206, 0.014]]}}, "values": {"formation_energy_eV_per_atom": -0.052, "energy_above_hull_meV_per_atom": 320, "cohesive_energy_eV_per_atom": 4.65, "band_gap_eV": 1.46, "gap_is_direct": false, "least_direct_gap_eV": 1.48, "density_g_per_cm3": 2.44, "volume_Å3_per_atom": 11.61, "magnetic_order": "none", "formation_energy_with_spin_orbit_eV_per_atom": -0.051, "band_gap_with_spin_orbit_eV": 1.44, "least_direct_gap_with_spin_orbit_eV": 1.47, "covalent_groups_of_non_metals_per_formula_unit": {"C8H8BrNOTe": 1}, "dimensions_of_bonding": 0, "is_polar": false, "nearest_neighbours_Å": {"C–H": 1.08, "O–N": 1.29, "C–N": 1.34, "C–C": 1.37, "C–Te": 2.06, "Te–Br": 2.68}, "neighbours": {"C1 and C6": "1 H at 1.08 Å and 2 C at 1.37 to 1.42 Å (C–C–C 120 to 122°)", "C2 and C5": "3 H at 1.09 to 1.10 Å and 1 C at 1.49 Å", "C3": "2 C at 1.39 and 1.43 Å (119° apart) and 1 Te at 2.06 Å", "C4 and C8": "3 C at 1.37 to 1.49 Å", "C7": "1 N at 1.34 Å and 2 C at 1.43 Å", "H1, H2, H3, H4, H5, H6, H7 and H8": "1 C at 1.08 to 1.10 Å", "O": "1 N at 1.29 Å and 1 Te at 2.17 Å (N–O–Te 117°)", "N": "1 O at 1.29 Å and 1 C at 1.34 Å (O–N–C 114°)", "Te": "1 C at 2.06 Å, 1 O at 2.17 Å (C–Te–O 76°) and 1 Br at 2.68 Å", "Br": "1 Te at 2.68 Å"}, "lowest_mixture_of_other_formulas": [{"formula": "C", "share_of_atoms": 0.375}, {"formula": "NH4Br", "space_group": "P-43m", "share_of_atoms": 0.3, "formation_energy_eV_per_atom": -0.6, "structure_is_from": "the Materials Project"}, {"formula": "H2O", "space_group": "R-3", "share_of_atoms": 0.15, "formation_energy_eV_per_atom": -1.067, "structure_is_from": "the Materials Project"}, {"formula": "CH4", "space_group": "I-43m", "share_of_atoms": 0.125, "formation_energy_eV_per_atom": -0.258, "structure_is_from": "the Materials Project"}, {"formula": "Te", "share_of_atoms": 0.05}], "energy_above_that_mixture_meV_per_atom": 320}, "measured": ["Measured at 120 K: a = 11.291 Å, b = 12.788 Å, c = 14.332 Å and β = 112.62° (Acta Crystallographica C, 2003; COD 2013693). The relaxed volume is 2.8% smaller. In the measured cell, the relaxed fractional coordinates put every atom but H within 0.08 Å of its measured place, and every H within 0.52 Å. A measured place of H is often rough, above all where it was found with X-rays, which hardly see H and put it too near the atom that it is bonded to."], "notes_on_the_results": {"notes": ["DFT reaches this structure both by itself and after a learned potential has taken the relaxation's first steps. No distortion of lower symmetry was looked for, except any that an order of spins or orbitals brings, so the crystal may be unstable against one.", "The strongest bonds, judged by their lengths, form separate C₈H₈ONTeBr groups, and the shortest contact between those is H–H at 2.43 Å. Between atoms other than H it is C–O at 3.33 Å.", "The formation energy is relative to graphite, H₂ molecules, O₂ molecules, N₂ molecules, trigonal Te and solid Br₂.", "No moments survive from a start with parallel spins.", "The band gap is indirect, from the zone-boundary point k = (0, 1, 0) to Γ. The least direct gap lies at Γ. Here k is in the reciprocal axes of the conventional cell.", "In our tests on crystals of molecules, so narrow a gap in r²SCAN+rVV10 was typically 25 to 40% narrower than HSE06's, which may itself be too narrow."]}, "run_times": {"relaxation_and_ground_state": ["The learned potential PET-MAD, first guess at the structure, which DFT may not use (80 atoms): 43 s on 4 vCPUs (AMD EPYC).", "r²SCAN+rVV10 single point, 3 runs (80 atoms): from 9 s (9 k-points) to 37 s (12 k-points, spin-polarised) on 16 vCPUs, summing to 64 s.", "r²SCAN+rVV10 relaxation, 5 runs (80 atoms): from 15 s (12 k-points, 2 steps) to 66 s (12 k-points, 16 steps) on 16 vCPUs (Intel Xeon), summing to 3.0 min.", "r²SCAN+rVV10 single point with band energies, 2 runs (80 atoms, 12 k-points): 35 s (bands at 27 k-points) and 61 s (bands at 59 k-points) on 16 vCPUs (Intel Xeon).", "r²SCAN+rVV10+SOC single point with band energies (80 atoms, 9 k-points, bands at 11 k-points): 55 s on 16 vCPUs (Intel Xeon).", "Together these used 1.8 vCPU-hours."]}}